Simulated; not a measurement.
{"formula": "TaRuAs", "space_group": "F-43m", "property": "point defect", "of": {"defect": "Ge on As's site"}, "method": {"name": "HSE06 supercell at one k-point, with the atoms held where r²SCAN left them after a search in PBEsol, and corrected for its size", "program": "VASP 6.6.1, with our DFT code for the band gap and the permittivities, and pydefect 0.10.1 for the correction"}, "notes": ["Charges from +1 to −1 were calculated, in a supercell of 48 atoms whose images lie 10.3 Å apart. There, at one mean-value k-point, away from Γ, VASP relaxed eight defect structures with PBEsol, and then, with r²SCAN, the best at each charge that the defect held. A relaxation stops, often at its first step in the second functional, once it is predicted to gain under 4 meV more in the first or 8 meV in the second, and that gain is counted. One that runs out of steps may have up to 50 meV left. The size correction (after Kumagai and Oba) uses a static permittivity of 29.", "This method can miss carriers that trap themselves on low-spin Co in its oxides, so it may miss one on Ru here, and a shallow level may in truth be deep.", "Only the nearest neighbours are listed, so longer bonds may be left out.", "A shallow level's depth isn't the hybrid's own, since the model takes its mass and permittivity from the study in r²SCAN."], "caution": "Some of these results are doubtful; see the notes after them.", "structure": {"cell": {"a": 5.934}, "sites": [["Ta", "4a", 0, 0, 0], ["Ru", "4c", 0.25, 0.25, 0.25], ["As", "4b", 0.5, 0.5, 0.5]], "relaxed_in": "r²SCAN", "starting_structure": "a calculated one from the Alexandria database"}, "values": {"host_band_gap_eV": 1.33, "stable_charges": [0, -1], "transition_levels": [{"charges": "0/-1", "above_valence_band_eV": 0.01, "below_conduction_band_eV": 1.32, "kind": "shallow acceptor"}]}, "ground_state": {"method": "r²SCAN", "program": "our DFT code", "energy_above_hull_meV_per_atom": 0, "magnetic_order": "none"}, "notes_on_the_results": {"notes": ["VASP then ran HSE06 on two of the defect's structures and on the perfect cell, with the atoms held. Those are the states that were stable in r²SCAN or might become so, and the hybrid hasn't tested any other charge. The valence-band top is the perfect cell's highest level, moved by r²SCAN's step from its k-point to the true top, and the gap of 1.3 eV is HSE06's by our DFT code. These values leave out spin–orbit coupling, which narrows the ground state's gap by 0.02 eV.", "As the Fermi level rises through the gap, the defect's charge goes from 0 to −1. (0/−1) is shallow: no deeper state of its hole was found, and a hydrogen-like model with a calculated band mass of 0.68 free-electron masses binds it by roughly 0.011 eV. No positive state was found to be stable in the gap.", "Counting from the valence-band top, the study from r²SCAN's energies, in the same gap, has (0/−1) shallow, about 0.011 eV from the valence-band top by a hydrogen-like model.", "At a charge of −1, it has 4 Ru at 2.59 Å and 6 Ta at 2.95 Å, where As had 4 Ru at 2.57 Å and 6 Ta at 2.97 Å.", "In HSE06 some of the charge is in a band at a charge of 0, so that state is left out.", "These further numbers aren't settled. A state at a charge of 0 isn't counted, since some of the charge is in a band. If it is counted, then by HSE06's own states, at 0 and −1, (0/−1) lies 0.06 eV inside the valence band. The energy of so spread a hole depends on the cell. At its one k-point, the perfect crystal's highest filled level lies 0.37 eV below the valence-band top, and the hole gains up to 0.16 eV by exchange with itself.", "The remaining notes are on the crystal's structure and ground state.", "At its size, the gap in r²SCAN is typically 20 to 40% too narrow, by our tests, and can be under half the real one."], "on_the_method": {"known_error": "Only two deep acceptors' levels were checked, which were 0.06 and 0.13 eV deeper than measured."}}, "run_times": {"this_property": ["Our DFT code, r²SCAN single point (3 atoms, 6×6×6 k-mesh): 5 s on 4 vCPUs (Intel Xeon).", "Our DFT code, HSE06 single point with band energies (3 atoms, 7×7×7 k-mesh, bands at 4 k-points): 38 s on 16 vCPUs (AMD EPYC).", "Our DFT code, r²SCAN single point with band energies (3 atoms, 7×7×7 k-mesh, bands at 4 k-points): 4 s on 4 vCPUs (AMD EPYC).", "Our DFT code, r²SCAN DFPT Γ-point phonons, permittivity and Born charges with their ground state (3 atoms, 432 k-points, further k-points of its own for the field's response): 23 s on 4 vCPUs (AMD EPYC).", "pydefect, finite-size charge corrections, 8 runs: 3 s each on 4 vCPUs (AMD EPYC), summing to 24 s.", "Its runs, timed or not, include those on the perfect crystal, and the semilocal search for the defect's structures."]}}